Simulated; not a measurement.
{"material": "amorphous SiO₂/largely crystalline HfO₂ with an oxide layer of Nb, at 10.9×10¹⁴ cations/cm²", "family": "thinner and thicker dipole layers between amorphous silica and largely crystalline hafnia", "design": {"dopant": "Nb", "codopant": null, "share": 50, "cations": 12}, "added_cations_1e14_per_cm2": {"Nb": 10.88}, "method": "Learned potentials made this structure. NEP89 quenched the two films, and PET-MAD relaxed them, and then, with every mass set to 25 u, melted the middle of the stack at 5000 K, held it at 3200 K for 4.5 ps, cooled it to 1400 K in 9 ps and then to 100 K, and relaxed it. r²SCAN at 500 eV (PAW, Γ point, dipole correction) then relaxed it for up to 12 steps, towards 0.12 eV/Å. Atoms tagged 0 stayed where the potentials put them, and those tagged 2 moved as one body. The undoped stacks' and crystalline oxides' values were calculated beforehand in the DFT code, with the same PAW files. A threshold shift is the vacuum step of a blank, which is the same stack with a layer of HfO₂, less this stack's. The blank's layer has as many cations as this one. What HSE06 adds to the blank is taken from a blank with eight. No cell was tested for whether bonds still join the silica to the hafnia.", "check_against_measurements": "At this dose the method failed its check. With La, Al and Y, mean shifts from the blank were 0.37 V off, where predicting no shift gives 0.29, though the three came out in the measured order. From the stack with no layer, which wasn't the check's zero, they were 0.20 V off. The measured values were interpolated or scaled from other doses, and the other elements and quantities are unchecked at this one. No measured shift was compared for Nb.", "limits": "There is no silicon channel, gate metal or fixed charge, and the layer was put at the interface by hand. The potentials have no explicit long-range electrostatics. PET-MAD's energies favour large dipoles more than r²SCAN's do, so it probably exaggerates differences between layers. The slab's free faces can set its gap. The melt's height is fixed by an assumed volume for each oxide, which the added thickness mostly repeats.", "note": "This is one small glass. Its step scatters from glass to glass by 0.6 to 1.2 V, depending on the layer, so only the mean of many is a prediction. A state's shares are as the DFT code divides it among the atoms, and another division would give other shares.", "zero_of_the_shifts": "The blank only adds HfO₂ to HfO₂, which should shift nothing, yet its vacuum step lies 0.41 ± 0.05 V from that of the stack with no layer, for an unknown cause. So the zero of these shifts is unsure by about that much, and those from the blank were mostly more negative than the measured ones.", "threshold_shift_of_all_cells_V": {"mean": -0.447, "standard_error": 0.063, "cells": 127, "mean_from_the_stack_with_no_layer": -0.03}, "r2SCAN": {"vacuum_step_hafnia_less_silica_eV": -1.572, "slab_gap_eV": 3.421, "highest_filled_state_shares": {"Si": 0.0, "O": 0.95, "Hf": 0.04, "Nb": 0.0}, "lowest_empty_state_shares": {"Si": 0.0, "O": 0.31, "Hf": 0.03, "Nb": 0.66}, "threshold_shift_V": 0.309, "largest_force_left_eV_per_angstrom": 0.666, "dopants": {"Nb": {"effective_coordination_number": 4.98, "oxygen_bond_angstrom": 1.937, "share_of_its_oxygens_on_Si": 0.19, "share_of_its_oxygens_on_Hf": 0.42}}, "Si_O_Si_bridges": 44, "oxygens_on_one_Si": 8, "O_O_bonds": 0}, "structure_from_the_learned_potentials": {"cell_angstrom": [10.5, 10.5, 32.0], "elements": "Si Si O O Si O Si O Si Si O O O O O O Si O O Si O O Si O O O O O Si O O O O Si O O Si Si O O Si O Si Si O O Si Si O O O O O O Si O O O O O O O Si O O Si O Si Si O O Si O O O Hf Hf O Hf Hf O Hf Hf O O O O O O Hf O O O O O O O O O Hf Hf O O O Hf Hf O O O Hf O O O O Hf O Hf O O Hf Hf O Hf Hf Hf Hf O O O O O Hf O Hf O O O O O Hf O O O Hf O O O Nb O Nb O Nb O Nb O O O O O Nb Nb O O O Nb O O Nb Nb Nb O Nb O Nb O O O O O O O O O O O O", "tags": "101011110001111000100001101100000001100111100011101010011100011000010001112212221112122122111221222121121112122221211122121121211122221121211122111111111111111111111111111111111111111111", "positions_angstrom": [[1.554, 2.058, 12.53], [3.743, 7.962, 6.418], [9.405, 7.321, 12.723], [6.683, 7.696, 8.313], [9.114, 8.885, 12.365], [1.222, 7.769, 9.78], [6.011, 9.399, 12.185], [2.725, 5.64, 9.484], [7.82, 4.75, 7.471], [2.595, 2.684, 7.747], [5.491, 1.182, 6.584], [2.765, 0.989, 12.79], [4.73, 2.764, 12.832], [5.342, 0.149, 12.996], [6.022, 9.762, 10.591], [7.615, 5.301, 8.989], [2.109, 6.927, 8.727], [10.08, 1.79, 8.584], [6.092, 6.564, 10.75], [6.416, 6.373, 9.197], [4.412, 10.348, 8.546], [3.906, 3.559, 8.066], [4.159, 0.345, 7.01], [8.092, 7.143, 15.377], [5.124, 8.079, 12.543], [9.396, 4.462, 7.308], [7.539, 9.17, 12.613], [4.335, 1.176, 10.793], [6.806, 7.455, 6.701], [1.114, 6.364, 7.595], [6.284, 1.548, 9.081], [2.072, 2.208, 9.183], [2.573, 7.153, 5.566], [4.028, 4.717, 9.187], [5.128, 5.672, 8.534], [0.651, 1.717, 11.202], [0.004, 8.826, 9.563], [6.64, 1.864, 7.515], [7.368, 5.939, 6.445], [2.313, 3.538, 12.368], [10.07, 0.651, 14.362], [6.368, 9.043, 16.203], [6.913, 7.531, 16.417], [9.496, 8.738, 6.773], [3.752, 9.564, 6.118], [1.523, 3.654, 7.074], [4.311, 1.246, 12.406], [0.766, 1.349, 9.624], [4.349, 4.002, 10.585], [0.493, 5.216, 5.378], [6.876, 6.203, 13.168], [6.892, 3.44, 7.238], [0.058, 6.07, 14.814], [9.544, 8.254, 8.334], [1.056, 6.641, 6.003], [9.51, 9.007, 10.808], [0.965, 4.619, 17.066], [0.806, 10.239, 9.394], [3.296, 7.754, 7.982], [2.926, 1.389, 6.857], [8.011, 1.134, 7.118], [0.576, 1.828, 13.794], [3.89, 3.99, 12.137], [10.473, 7.84, 5.821], [5.292, 7.533, 6.085], [9.605, 1.288, 7.09], [10.063, 10.273, 6.708], [5.299, 0.444, 9.746], [0.107, 3.94, 6.37], [7.954, 8.522, 6.231], [10.096, 2.412, 5.981], [5.574, 6.537, 12.287], [0.355, 0.585, 20.831], [8.748, 6.803, 20.688], [1.92, 4.05, 24.805], [8.64, 0.549, 26.187], [9.374, 0.727, 19.108], [4.638, 7.555, 24.612], [3.393, 0.551, 26.197], [6.054, 2.301, 25.086], [8.114, 0.488, 17.594], [1.742, 9.446, 20.279], [1.782, 2.292, 21.287], [9.89, 4.053, 24.601], [0.536, 2.229, 22.947], [9.889, 0.552, 24.605], [4.689, 2.304, 26.563], [5.401, 9.354, 22.875], [4.639, 0.555, 24.609], [0.806, 5.801, 25.087], [5.671, 6.55, 16.186], [4.206, 5.955, 20.706], [8.293, 0.788, 20.853], [9.888, 7.552, 24.602], [1.919, 7.553, 24.807], [3.292, 2.334, 22.752], [9.937, 2.304, 26.561], [7.497, 9.302, 26.611], [7.496, 5.797, 26.616], [6.989, 9.464, 20.826], [6.054, 9.301, 25.089], [9.923, 9.977, 13.229], [1.625, 2.44, 18.978], [2.246, 2.301, 26.622], [9.729, 7.563, 22.414], [9.674, 0.424, 22.511], [0.544, 5.858, 22.731], [2.247, 9.302, 26.621], [0.434, 9.311, 22.966], [3.391, 7.551, 26.198], [7.168, 0.551, 24.795], [4.639, 4.059, 24.611], [1.919, 0.551, 24.808], [2.972, 8.162, 21.42], [0.806, 2.301, 25.09], [5.848, 0.711, 21.055], [7.085, 5.733, 21.41], [5.767, 5.789, 22.999], [9.938, 9.297, 26.561], [8.642, 7.548, 26.188], [9.644, 4.027, 22.475], [7.495, 2.299, 26.61], [4.443, 0.68, 22.487], [4.594, 7.475, 22.442], [0.805, 9.3, 25.09], [2.024, 6.234, 21.299], [7.169, 4.051, 24.796], [3.798, 5.575, 17.91], [0.172, 3.579, 20.82], [2.927, 0.44, 21.101], [7.165, 7.549, 24.803], [3.391, 4.051, 26.198], [9.938, 5.798, 26.558], [8.642, 4.048, 26.186], [3.567, 3.218, 16.473], [1.362, 5.542, 19.513], [4.688, 5.802, 26.573], [8.168, 3.972, 20.979], [2.246, 5.802, 26.618], [4.159, 4.237, 22.579], [3.215, 6.004, 23.018], [2.505, 4.182, 21.413], [4.69, 9.304, 26.567], [6.052, 5.799, 25.094], [8.518, 5.766, 22.868], [0.106, 10.391, 15.7], [6.692, 5.405, 19.391], [1.432, 9.59, 16.981], [8.145, 3.598, 16.611], [1.325, 6.254, 16.067], [4.368, 5.478, 12.635], [7.408, 2.801, 15.15], [5.838, 4.052, 14.938], [4.666, 4.921, 16.112], [2.984, 5.604, 15.374], [5.857, 4.124, 17.59], [5.699, 3.925, 21.236], [6.241, 9.58, 18.952], [9.245, 5.224, 18.661], [7.014, 2.359, 21.415], [4.756, 4.793, 19.247], [2.556, 9.103, 18.526], [4.0, 3.103, 19.338], [8.482, 4.243, 13.979], [6.335, 0.044, 17.368], [9.428, 2.71, 18.653], [1.937, 8.105, 15.926], [9.265, 7.398, 18.887], [7.702, 3.912, 18.497], [3.248, 2.04, 17.789], [6.24, 7.624, 21.169], [0.438, 4.115, 18.814], [6.935, 2.464, 19.379], [8.617, 6.071, 13.944], [7.707, 7.376, 17.832], [8.655, 1.457, 14.547], [0.154, 7.389, 17.623], [2.384, 0.672, 16.731], [4.713, 0.934, 17.944], [8.453, 2.286, 22.765], [0.531, 7.8, 20.71], [0.351, 10.072, 18.526], [5.83, 2.216, 22.997], [6.314, 1.526, 15.898], [8.722, 9.119, 19.572], [8.426, 9.209, 22.378]]}, "structure_after_r2SCAN": {"cell_angstrom": [10.5, 10.5, 32.0], "elements": "Si Si O O Si O Si O Si Si O O O O O O Si O O Si O O Si O O O O O Si O O O O Si O O Si Si O O Si O Si Si O O Si Si O O O O O O Si O O O O O O O Si O O Si O Si Si O O Si O O O Hf Hf O Hf Hf O Hf Hf O O O O O O Hf O O O O O O O O O Hf Hf O O O Hf Hf O O O Hf O O O O Hf O Hf O O Hf Hf O Hf Hf Hf Hf O O O O O Hf O Hf O O O O O Hf O O O Hf O O O Nb O Nb O Nb O Nb O O O O O Nb Nb O O O Nb O O Nb Nb Nb O Nb O Nb O O O O O O O O O O O O", "tags": "101011110001111000100001101100000001100111100011101010011100011000010001112212221112122122111221222121121112122221211122121121211122221121211122111111111111111111111111111111111111111111", "positions_angstrom": [[1.561, 2.129, 12.531], [3.743, 7.962, 6.418], [9.454, 7.521, 12.937], [6.683, 7.696, 8.313], [9.128, 9.034, 12.429], [1.22, 7.771, 9.777], [6.008, 9.443, 12.189], [2.722, 5.635, 9.481], [7.82, 4.75, 7.471], [2.595, 2.684, 7.747], [5.491, 1.182, 6.584], [2.756, 1.046, 12.796], [4.752, 2.796, 12.832], [5.313, 0.176, 12.995], [6.007, 9.781, 10.593], [7.615, 5.301, 8.989], [2.109, 6.927, 8.727], [10.08, 1.79, 8.584], [6.143, 6.578, 10.756], [6.416, 6.373, 9.197], [4.412, 10.348, 8.546], [3.906, 3.559, 8.066], [4.159, 0.345, 7.01], [7.854, 7.521, 15.429], [5.167, 8.101, 12.552], [9.396, 4.462, 7.308], [7.543, 9.282, 12.616], [4.328, 1.211, 10.792], [6.806, 7.455, 6.701], [1.114, 6.364, 7.595], [6.284, 1.548, 9.081], [2.072, 2.208, 9.183], [2.573, 7.153, 5.566], [4.028, 4.717, 9.187], [5.128, 5.672, 8.534], [0.653, 1.765, 11.209], [0.0, 8.829, 9.582], [6.64, 1.864, 7.515], [7.368, 5.939, 6.445], [2.345, 3.593, 12.356], [10.052, 0.847, 14.433], [6.042, 9.451, 16.191], [6.56, 7.923, 16.338], [9.496, 8.738, 6.773], [3.752, 9.564, 6.118], [1.523, 3.654, 7.074], [4.305, 1.285, 12.406], [0.763, 1.361, 9.634], [4.381, 4.023, 10.584], [0.493, 5.216, 5.378], [6.959, 6.297, 13.195], [6.892, 3.44, 7.238], [-0.057, 6.343, 15.129], [9.544, 8.254, 8.334], [1.056, 6.641, 6.003], [9.551, 9.024, 10.867], [0.734, 4.892, 17.252], [0.796, 10.248, 9.417], [3.296, 7.754, 7.982], [2.926, 1.389, 6.857], [8.011, 1.134, 7.118], [0.593, 1.967, 13.819], [3.93, 4.031, 12.135], [10.473, 7.84, 5.821], [5.292, 7.533, 6.085], [9.605, 1.288, 7.09], [10.063, 10.273, 6.708], [5.285, 0.46, 9.749], [0.107, 3.94, 6.37], [7.954, 8.522, 6.231], [10.096, 2.412, 5.981], [5.655, 6.57, 12.299], [-0.206, 1.099, 21.067], [8.15, 7.361, 20.855], [1.283, 4.56, 24.998], [8.003, 1.059, 26.38], [8.93, 1.201, 19.293], [4.001, 8.065, 24.805], [2.756, 1.061, 26.39], [5.417, 2.81, 25.28], [7.723, 0.964, 17.715], [1.181, 9.925, 20.545], [1.228, 2.789, 21.504], [9.254, 4.563, 24.794], [-0.079, 2.764, 23.138], [9.252, 1.062, 24.798], [4.052, 2.814, 26.756], [4.779, 9.859, 23.13], [4.002, 1.065, 24.802], [0.17, 6.311, 25.28], [5.369, 6.906, 15.968], [3.621, 6.538, 20.645], [7.747, 1.308, 20.982], [9.251, 8.062, 24.795], [1.282, 8.063, 25.0], [2.699, 2.808, 22.969], [9.3, 2.814, 26.754], [6.86, 9.812, 26.804], [6.86, 6.307, 26.809], [6.47, 9.968, 20.861], [5.417, 9.811, 25.282], [9.847, 10.213, 13.266], [1.224, 2.955, 19.234], [1.609, 2.811, 26.815], [9.146, 8.064, 22.584], [9.068, 0.93, 22.697], [-0.023, 6.337, 22.935], [1.61, 9.812, 26.814], [-0.166, 9.833, 23.161], [2.754, 8.061, 26.392], [6.532, 1.061, 24.988], [4.002, 4.568, 24.804], [1.282, 1.061, 25.002], [2.401, 8.645, 21.676], [0.169, 2.811, 25.284], [5.313, 1.187, 21.236], [6.507, 6.25, 21.547], [5.198, 6.296, 23.153], [9.301, 9.807, 26.754], [8.006, 8.057, 26.381], [9.082, 4.555, 22.64], [6.859, 2.808, 26.803], [3.886, 1.165, 22.679], [4.034, 7.998, 22.638], [0.168, 9.81, 25.283], [1.47, 6.7, 21.472], [6.532, 4.561, 24.99], [3.257, 6.116, 17.653], [-0.314, 4.161, 21.015], [2.38, 0.93, 21.305], [6.529, 8.059, 24.996], [2.754, 4.561, 26.391], [9.301, 6.308, 26.751], [8.005, 4.558, 26.379], [3.279, 3.574, 16.447], [0.901, 6.069, 19.619], [4.052, 6.312, 26.766], [7.64, 4.497, 21.105], [1.609, 6.312, 26.811], [3.643, 4.669, 22.752], [2.7, 6.46, 23.118], [2.058, 4.649, 21.524], [4.054, 9.814, 26.76], [5.415, 6.309, 25.287], [7.929, 6.272, 23.019], [0.05, 10.558, 15.77], [6.14, 5.906, 19.505], [1.04, 9.808, 17.334], [7.741, 3.834, 16.852], [1.473, 6.34, 16.151], [4.447, 5.503, 12.638], [7.378, 3.039, 15.258], [5.747, 4.276, 14.944], [4.54, 5.162, 15.975], [2.837, 5.78, 15.064], [5.501, 4.709, 17.596], [5.177, 4.438, 21.4], [5.743, 10.061, 18.969], [8.807, 5.72, 18.777], [6.441, 2.878, 21.568], [4.177, 5.52, 19.155], [2.11, 9.392, 18.89], [3.581, 3.799, 19.281], [8.466, 4.49, 14.287], [5.99, 0.477, 17.356], [8.982, 3.204, 18.912], [1.692, 8.216, 16.437], [8.65, 7.848, 18.989], [7.257, 4.392, 18.679], [2.892, 2.504, 17.858], [5.656, 8.172, 21.338], [0.055, 4.555, 18.99], [6.415, 2.994, 19.516], [8.614, 6.344, 14.181], [7.154, 7.769, 17.852], [8.702, 1.714, 14.768], [-0.465, 8.344, 17.946], [2.031, 0.991, 17.161], [4.496, 1.598, 17.928], [7.836, 2.812, 22.923], [-0.009, 8.269, 20.974], [0.019, 10.685, 18.776], [5.214, 2.744, 23.164], [6.122, 1.778, 15.751], [8.196, 9.629, 19.676], [7.858, 9.718, 22.48]]}, "run_times": ["melt and quench of 2 cells with the learned potential PET-MAD, 64 runs (186 atoms): 3,165 to 6,610 s each on 4 vCPUs (AMD EPYC, Intel Xeon).", "r²SCAN relaxation, 128 runs (186 atoms): 113 to 1,153 s each on 16 vCPUs (AMD EPYC, Intel Xeon).", "HSE06 single point, 4 runs (186 atoms): 591 to 1,228 s each on 16 vCPUs (AMD EPYC, Intel Xeon)."]}